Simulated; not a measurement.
{"material": "amorphous SiO₂/largely crystalline HfO₂ with an oxide layer of 50% Al and 50% Lu", "family": "dipole layers between amorphous silica and largely crystalline hafnia", "design": {"dopant": "Al", "codopant": "Lu", "share": 50}, "added_cations_1e14_per_cm2": {"Al": 3.63, "Lu": 3.63}, "method": "Learned potentials made this structure. NEP89 quenched the two films, and PET-MAD relaxed them, and then, with every mass set to 25 u, melted the middle of the stack at 5000 K, held it at 3200 K for 4.5 ps, cooled it to 1400 K in 9 ps and then to 100 K, and relaxed it. r²SCAN at 500 eV (PAW, Γ point, dipole correction) then relaxed it for up to 12 steps, towards 0.12 eV/Å. Atoms tagged 0 stayed where the potentials put them, and those tagged 2 moved as one body. The undoped stacks' and crystalline oxides' values were calculated beforehand in the DFT code, with the same PAW files. A threshold shift is the vacuum step of a blank, which is the same stack with a layer of HfO₂, less this stack's.", "check_against_measurements": "This method missed its check: for six elements, differences between mean shifts were 0.32 V off, where 0.25 was allowed and predicting no change gives 0.44. That supports a large change's direction, and not its size. The other quantities are unchecked. Measured with Al alone, in other stacks: +40 mV for each 10¹⁴/cm² (Suarez-Segovia et al., IEEE Electron Device Letters), and +0.12 V for 0.56 nm of its oxide (Zheng et al., IEEE Transactions on Electron Devices, 2022). No measured shift was compared for Lu.", "limits": "There is no silicon channel, gate metal or fixed charge, and the layer was put at the interface by hand. The potentials have no explicit long-range electrostatics. PET-MAD's energies favour large dipoles more than r²SCAN's do, so it probably exaggerates differences between layers. The slab's free faces can set its gap. The melt's height is fixed by an assumed volume for each oxide, which the added thickness mostly repeats.", "note": "This is one small glass. Its step scatters from glass to glass by 0.6 to 1.2 V, depending on the layer, so only the mean of many is a prediction. A state's shares are as the DFT code divides it among the atoms, and another division would give other shares.", "zero_of_the_shifts": "The blank only adds HfO₂ to HfO₂, which should shift nothing, yet its vacuum step lies 0.26 ± 0.05 V from that of the stack with no layer, for an unknown cause. So the zero of these shifts is unsure by about that much, and those from the blank were mostly more negative than the measured ones. This layer's mean shift is negative from the blank and positive from the stack with no layer, so the calculation doesn't show which way it moves a threshold.", "threshold_shift_of_all_cells_V": {"mean": -0.135, "standard_error": 0.084, "cells": 128, "mean_from_the_stack_with_no_layer": 0.13}, "r2SCAN": {"vacuum_step_hafnia_less_silica_eV": -1.473, "slab_gap_eV": 4.197, "highest_filled_state_shares": {"Si": 0.02, "O": 0.93, "Hf": 0.01, "Al": 0.01, "Lu": 0.03}, "lowest_empty_state_shares": {"Si": 0.0, "O": 0.42, "Hf": 0.55, "Al": 0.01, "Lu": 0.02}, "threshold_shift_V": 0.225, "largest_force_left_eV_per_angstrom": 0.104, "dopants": {"Al": {"effective_coordination_number": 4.0, "oxygen_bond_angstrom": 1.775, "share_of_its_oxygens_on_Si": 0.19, "share_of_its_oxygens_on_Hf": 0.75}, "Lu": {"effective_coordination_number": 5.24, "oxygen_bond_angstrom": 2.199, "share_of_its_oxygens_on_Si": 0.53, "share_of_its_oxygens_on_Hf": 0.41}}, "Si_O_Si_bridges": 42, "oxygens_on_one_Si": 12, "O_O_bonds": 0}, "structure_from_the_learned_potentials": {"cell_angstrom": [10.5, 10.5, 29.0], "elements": "Si O O O O O O Si O Si O O Si O Si Si O O O O O O O Si O Si Si Si O Si O O Si O Si O O O Si Si O O O O O O Si Si O O O O O O Si Si O O O O O Si Si O O O O Si O Si O Si Hf O O Hf O O Hf Hf Hf O O Hf O O Hf O O O O O O Hf Hf O O Hf O O O O O O O O Hf O O Hf O O Hf Hf O O Hf O O O O O O Hf O Hf O O O Hf O O O Hf Hf Hf Hf O O O O O Hf Hf Al O O Lu O Lu O O O O Lu O Al O Al Al O O Lu O", "tags": "11101010101011101001100101010110001111101001011000011100110100110100000121111222111222112121221211121112111222122122121122212111121221212121222211111111111111111111", "positions_angstrom": [[6.824, 3.814, 11.884], [4.069, 7.297, 10.557], [8.493, 5.807, 14.081], [4.388, 4.452, 6.346], [1.908, 6.586, 11.895], [7.135, 4.186, 6.279], [3.214, 4.463, 11.029], [8.097, 5.47, 6.654], [7.633, 2.959, 12.94], [2.338, 1.19, 6.09], [6.457, 1.088, 10.091], [5.652, 2.505, 7.723], [5.543, 7.627, 9.917], [6.824, 6.62, 10.119], [9.511, 5.781, 15.355], [0.326, 8.301, 8.715], [8.131, 9.961, 11.425], [5.387, 7.601, 8.324], [7.51, 8.94, 7.257], [4.788, 0.41, 19.96], [0.725, 4.172, 11.79], [2.685, 3.723, 8.058], [7.8, 0.941, 7.847], [0.926, 2.609, 11.392], [9.202, 10.196, 5.702], [6.578, 10.367, 11.193], [0.176, 9.542, 6.033], [2.114, 4.965, 12.112], [9.549, 5.746, 5.953], [3.832, 2.949, 11.095], [8.528, 7.369, 12.045], [5.148, 8.707, 6.062], [6.307, 1.23, 8.495], [0.181, 9.492, 7.647], [2.605, 7.878, 10.962], [5.355, 3.139, 11.512], [0.079, 1.5, 12.108], [3.159, 7.571, 14.673], [7.304, 5.234, 9.385], [5.132, 10.328, 6.318], [9.394, 4.32, 16.09], [1.743, 5.409, 6.118], [5.978, 4.854, 8.56], [4.496, 3.974, 19.714], [0.517, 6.892, 7.925], [3.617, 2.098, 9.721], [5.384, 0.838, 14.034], [0.481, 6.482, 6.351], [0.49, 7.967, 5.565], [2.345, 2.781, 5.633], [3.814, 0.568, 5.773], [5.892, 9.066, 10.523], [1.716, 8.296, 9.663], [6.673, 1.035, 14.947], [2.765, 4.144, 6.488], [6.256, 7.944, 6.993], [7.632, 4.079, 10.463], [2.555, 4.519, 13.621], [8.501, 5.274, 8.23], [2.548, 2.205, 11.971], [6.557, 0.323, 5.655], [7.849, 10.387, 6.586], [7.498, 6.55, 13.015], [9.659, 8.41, 9.858], [1.267, 0.123, 5.461], [0.999, 2.471, 9.777], [5.297, 0.058, 7.944], [2.272, 2.344, 8.803], [1.971, 1.234, 7.674], [5.749, 4.013, 7.169], [7.004, 6.656, 6.374], [9.19, 8.728, 11.423], [10.081, 2.237, 23.104], [7.327, 0.531, 19.894], [5.198, 7.822, 16.171], [8.119, 4.04, 17.893], [1.983, 7.482, 19.891], [3.683, 3.986, 23.531], [2.241, 7.485, 22.009], [4.832, 5.734, 23.097], [3.088, 3.775, 18.105], [7.57, 9.27, 17.955], [4.781, 7.558, 19.474], [10.079, 5.736, 23.113], [6.081, 5.735, 21.512], [6.123, 0.484, 23.478], [0.577, 2.082, 19.426], [1.644, 3.937, 19.743], [8.931, 7.488, 23.539], [4.838, 5.512, 14.944], [8.935, 0.493, 23.539], [2.112, 0.521, 19.869], [8.932, 3.985, 23.534], [4.83, 9.232, 23.103], [1.071, 9.215, 19.355], [0.831, 9.23, 21.528], [4.438, 5.266, 17.612], [0.917, 0.775, 16.211], [1.49, 2.142, 17.671], [0.874, 3.988, 23.477], [4.447, 2.156, 13.917], [4.648, 9.805, 17.798], [10.17, 0.197, 19.009], [3.359, 9.233, 21.715], [6.877, 5.904, 17.763], [9.026, 7.008, 16.289], [3.751, 9.112, 16.138], [8.61, 2.238, 21.715], [0.875, 0.486, 23.477], [7.496, 7.487, 22.006], [0.549, 6.166, 14.856], [3.683, 7.484, 23.53], [10.082, 9.236, 23.114], [5.574, 5.77, 19.434], [8.609, 9.239, 21.728], [3.355, 5.735, 21.714], [8.396, 7.374, 18.117], [0.838, 2.235, 21.522], [6.862, 3.952, 16.18], [9.354, 2.623, 18.711], [0.829, 5.739, 21.526], [3.362, 2.234, 21.721], [6.124, 3.991, 23.478], [8.361, 0.663, 18.104], [3.684, 0.483, 23.534], [5.906, 9.202, 19.394], [7.303, 7.464, 19.891], [4.084, 2.012, 18.16], [7.006, 2.126, 17.881], [7.497, 0.488, 22.011], [1.769, 5.5, 17.654], [8.608, 5.738, 21.724], [6.123, 7.481, 23.473], [0.753, 5.915, 19.278], [7.494, 3.988, 22.006], [5.714, 2.238, 19.479], [4.83, 2.235, 23.11], [6.381, 7.573, 13.574], [6.084, 2.241, 21.527], [10.259, 7.86, 18.755], [0.873, 7.487, 23.487], [6.084, 9.231, 21.52], [2.245, 3.984, 22.005], [2.246, 0.484, 22.007], [3.532, 0.42, 18.666], [5.78, 0.305, 12.52], [10.437, 9.089, 12.411], [1.535, 0.264, 12.952], [7.086, 4.026, 19.746], [2.626, 5.619, 15.628], [1.296, 9.686, 14.916], [2.116, 9.904, 17.565], [9.365, 5.49, 18.743], [2.572, 9.007, 12.118], [1.171, 7.881, 13.717], [4.346, 10.235, 14.704], [3.011, 2.92, 14.459], [6.602, 5.331, 12.422], [5.738, 5.259, 16.409], [5.009, 7.187, 14.54], [3.058, 3.615, 16.059], [1.66, 1.752, 14.649], [7.97, 2.616, 14.929], [9.458, 1.055, 16.287]]}, "structure_after_r2SCAN": {"cell_angstrom": [10.5, 10.5, 29.0], "elements": "Si O O O O O O Si O Si O O Si O Si Si O O O O O O O Si O Si Si Si O Si O O Si O Si O O O Si Si O O O O O O Si Si O O O O O O Si Si O O O O O Si Si O O O O Si O Si O Si Hf O O Hf O O Hf Hf Hf O O Hf O O Hf O O O O O O Hf Hf O O Hf O O O O O O O O Hf O O Hf O O Hf Hf O O Hf O O O O O O Hf O Hf O O O Hf O O O Hf Hf Hf Hf O O O O O Hf Hf Al O O Lu O Lu O O O O Lu O Al O Al Al O O Lu O", "tags": "11101010101011101001100101010110001111101001011000011100110100110100000121111222111222112121221211121112111222122122121122212111121221212121222211111111111111111111", "positions_angstrom": [[6.847, 3.805, 11.833], [4.094, 7.304, 10.545], [8.567, 5.783, 14.004], [4.388, 4.452, 6.346], [1.927, 6.626, 11.838], [7.135, 4.186, 6.279], [3.22, 4.494, 10.946], [8.097, 5.47, 6.654], [7.639, 2.899, 12.855], [2.338, 1.19, 6.09], [6.473, 1.091, 10.085], [5.652, 2.505, 7.723], [5.568, 7.631, 9.911], [6.842, 6.619, 10.114], [9.599, 5.792, 15.261], [0.326, 8.301, 8.715], [8.146, 9.963, 11.438], [5.387, 7.601, 8.324], [7.51, 8.94, 7.257], [4.859, 0.457, 19.845], [0.737, 4.232, 11.736], [2.685, 3.723, 8.058], [7.8, 0.941, 7.847], [0.929, 2.656, 11.39], [9.202, 10.196, 5.702], [6.6, 10.37, 11.177], [0.176, 9.542, 6.033], [2.14, 5.007, 12.042], [9.549, 5.746, 5.953], [3.846, 2.984, 11.049], [8.624, 7.354, 11.999], [5.148, 8.707, 6.062], [6.307, 1.23, 8.495], [0.181, 9.492, 7.647], [2.636, 7.908, 10.916], [5.372, 3.179, 11.433], [0.101, 1.573, 12.163], [3.223, 7.627, 14.563], [7.311, 5.233, 9.375], [5.132, 10.328, 6.318], [9.496, 4.342, 16.012], [1.743, 5.409, 6.118], [5.978, 4.854, 8.56], [4.566, 4.016, 19.598], [0.517, 6.892, 7.925], [3.617, 2.085, 9.71], [5.408, 0.907, 13.97], [0.481, 6.482, 6.351], [0.49, 7.967, 5.565], [2.345, 2.781, 5.633], [3.814, 0.568, 5.773], [5.925, 9.069, 10.503], [1.733, 8.317, 9.63], [6.699, 1.048, 14.891], [2.765, 4.144, 6.488], [6.256, 7.944, 6.993], [7.668, 4.068, 10.428], [2.61, 4.571, 13.54], [8.501, 5.274, 8.23], [2.565, 2.27, 11.954], [6.557, 0.323, 5.655], [7.849, 10.387, 6.586], [7.57, 6.543, 12.948], [9.663, 8.431, 9.84], [1.267, 0.123, 5.461], [1.003, 2.45, 9.784], [5.297, 0.058, 7.944], [2.272, 2.344, 8.803], [1.971, 1.234, 7.674], [5.749, 4.013, 7.169], [7.004, 6.656, 6.374], [9.222, 8.749, 11.402], [10.145, 2.282, 22.97], [7.4, 0.576, 19.762], [5.289, 7.961, 16.019], [8.206, 4.077, 17.771], [2.05, 7.53, 19.76], [3.747, 4.031, 23.397], [2.305, 7.53, 21.875], [4.896, 5.779, 22.963], [3.163, 3.818, 18.0], [7.64, 9.307, 17.831], [4.856, 7.595, 19.359], [10.143, 5.781, 22.979], [6.145, 5.78, 21.378], [6.187, 0.529, 23.344], [0.641, 2.126, 19.3], [1.711, 3.98, 19.621], [8.995, 7.533, 23.406], [4.915, 5.591, 14.85], [8.999, 0.538, 23.405], [2.181, 0.567, 19.743], [8.996, 4.03, 23.4], [4.894, 9.277, 22.969], [1.14, 9.253, 19.223], [0.895, 9.275, 21.394], [4.526, 5.304, 17.492], [0.97, 0.814, 16.129], [1.565, 2.191, 17.56], [0.938, 4.033, 23.343], [4.538, 2.265, 13.828], [4.692, 9.838, 17.699], [10.25, 0.237, 18.84], [3.423, 9.278, 21.581], [6.958, 5.94, 17.62], [9.12, 7.038, 16.171], [3.791, 9.171, 16.027], [8.674, 2.283, 21.581], [0.939, 0.532, 23.344], [7.56, 7.532, 21.872], [0.629, 6.176, 14.761], [3.747, 7.53, 23.396], [10.146, 9.281, 22.981], [5.659, 5.813, 19.301], [8.673, 9.284, 21.594], [3.419, 5.78, 21.58], [8.47, 7.414, 17.99], [0.902, 2.28, 21.388], [6.95, 3.977, 16.052], [9.418, 2.655, 18.6], [0.893, 5.784, 21.392], [3.426, 2.279, 21.587], [6.188, 4.036, 23.344], [8.425, 0.698, 17.975], [3.748, 0.528, 23.4], [5.972, 9.241, 19.259], [7.372, 7.497, 19.756], [4.159, 2.052, 18.035], [7.078, 2.164, 17.75], [7.561, 0.533, 21.877], [1.85, 5.556, 17.547], [8.672, 5.783, 21.591], [6.187, 7.526, 23.34], [0.817, 5.965, 19.155], [7.558, 4.033, 21.872], [5.791, 2.279, 19.347], [4.894, 2.28, 22.976], [6.465, 7.595, 13.465], [6.148, 2.286, 21.393], [10.33, 7.9, 18.627], [0.937, 7.532, 23.353], [6.148, 9.276, 21.387], [2.309, 4.029, 21.871], [2.31, 0.529, 21.873], [3.602, 0.468, 18.558], [5.774, 0.309, 12.482], [10.485, 9.148, 12.347], [1.599, 0.303, 12.904], [7.159, 4.073, 19.619], [2.716, 5.68, 15.538], [1.328, 9.718, 14.846], [2.178, 9.946, 17.449], [9.43, 5.534, 18.632], [2.614, 9.047, 12.059], [1.2, 7.919, 13.648], [4.296, 10.37, 14.623], [3.075, 2.979, 14.364], [6.662, 5.315, 12.394], [5.822, 5.266, 16.286], [5.085, 7.258, 14.433], [3.144, 3.672, 15.96], [1.75, 1.794, 14.605], [8.051, 2.587, 14.84], [9.509, 1.099, 16.156]]}, "run_times": ["melt and quench of 2 cells with the learned potential PET-MAD, 64 runs (164 atoms): 1,995 to 9,779 s each on 4 vCPUs (AMD EPYC, Intel Xeon).", "r²SCAN relaxation, 128 runs (164 atoms): 112 to 1,323 s each on 16 vCPUs (AMD EPYC, Intel Xeon).", "HSE06 single point, 4 runs (164 atoms): 465 to 847 s each on 16 vCPUs (AMD EPYC, Intel Xeon)."]}